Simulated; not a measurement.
{"formula": "MoPt3", "space_group": "Pmmn", "property": "electric field gradients and quadrupole couplings", "method": {"name": "r²SCAN", "program": "dft", "known_error": "These runs use's own PAW data, which differ from the ground state's."}, "notes": ["The gradients are for atoms at rest. Vzz is the tensor's principal value of largest size. A coupling is the size of eQVzz/h, for the isotope's tabulated quadrupole moment Q (Stone, IAEA, INDC(NDS)-0833, 2021). A site's number counts its element's sites in the structure's order.", "Spin–orbit coupling is left out, which can move the gradients at and beside Pt. In our tests it moved some heavy elements' by next to nothing, and Bi's in Bi₂Se₃ by over half."], "caution": "Some of these results are doubtful; see the notes after them.", "structure": {"origin_choice": 2, "cell": {"a": 4.566, "b": 5.484, "c": 4.854}, "sites": [["Mo", "2a", 0.25, 0.25, 0.1617], ["Pt", "2b", 0.25, 0.75, 0.1482], ["Pt", "4e", 0.25, 0.5006, 0.662]], "relaxed_in": "r²SCAN", "starting_structure": "a calculated one from the Alexandria database"}, "values": {"sites": {"Mo": {"Vzz_1e21_V_per_m2": -0.65, "asymmetry": 0.46, "isotope": "95Mo", "quadrupole_coupling_size_MHz": 0.344, "highest_NQR_line_MHz": 0.099}, "Pt1": {"Vzz_1e21_V_per_m2": -4.55, "asymmetry": 0.03, "Vzz_axis": "along c"}, "Pt2": {"Vzz_1e21_V_per_m2": -2.07, "asymmetry": 0.16, "Vzz_axis": "along its bonds to Mo and Pt"}}}, "ground_state": {"method": "r²SCAN", "program": "dft", "energy_above_hull_meV_per_atom": 18, "magnetic_order": "none"}, "notes_on_the_results": {"notes": ["By Löwdin's projections in the DFT code, Pt1's d orbitals hold 8.90 electrons, and dxy + dx²−y² − (dxz + dyz)/2 − dz² is −0.03, with z along the axis of Vzz; Pt2's d orbitals hold 8.89 electrons, and dxy + dx²−y² − (dxz + dyz)/2 − dz² is +0.03, with z along the axis of Vzz. These counts move charge from anions to cations, so they compare only between sites with like neighbours, and to about 0.03 electron. A positive imbalance makes Vzz more positive, but uneven p orbitals, which aren't counted, often outweigh it.", "The gradient at Pt1 and Pt2 is what is left of large parts that cancel.", "At Mo, a coarser mesh of k-points may change the gradient by up to a quarter, or by 0.04 × 10²¹ V/m² where it is small.", "We haven't compared a gradient at Pt1 and Pt2 with measurement, so the known error doesn't cover it.", "The remaining notes are on the crystal's structure and ground state.", "Learned potentials relaxed some other structures of this formula and put them higher, and DFT didn't calculate them, so one may still be lower."]}, "run_times": {"this_property": ["r²SCAN single point with electric field gradients (8 atoms, 3,120 k-points): 59 s on 4 vCPUs (Intel Xeon).", "r²SCAN single point with electric field gradients on a coarser k-mesh as a check (8 atoms, 1,540 k-points): 1.8 min on 4 vCPUs (Intel Xeon).", "r²SCAN single point (8 atoms, 756 k-points): 29 s on 4 vCPUs (AMD EPYC).", "Together these used 13 vCPU-minutes."]}}